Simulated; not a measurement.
{"formula": "YAgZnF6", "space_group": "P-31c", "property": "relaxed structure and formation energy", "method": {"name": "r²SCAN", "program": "dft", "known_error": "On oxides and halides in our tests, it missed measured formation enthalpies by 0.07 eV per atom and volumes by 1% on average. Its competing phases and elements may have used any of our builds. Put on one zero, their energies agreed within 0.13 meV per atom in nine of ten, but about one magnetic run in fifty ended in another state."}, "notes": ["A learned potential took the relaxation's first steps, and DFT finished it. No distortion of lower symmetry was looked for, except any that an order of spins or orbitals brings, so the crystal may be unstable against one.", "The hull is built from a list of measured and predicted phases of these elements, in the same method. Most of those were relaxed by a learned potential and then loosely by DFT, which in a few left the potential's cell as it was.", "In our tests the cohesive energies of 22 transition metals missed by 0.4 eV per atom on average, and a compound carries its elements' errors in proportion.", "The formation energy is relative to fcc Ag, hcp Y (ferromagnetic in r²SCAN, unlike the real metal; the moments lower that metal by about 40 meV per Y atom), hcp Zn and F₂ molecules.", "Our list of phases has no other structure of this formula, so none was compared.", "r²SCAN puts Cu's and Ag's filled d levels too high, so such a compound's gap is typically 1 to 2 eV too narrow, and can close."], "values": {"formation_energy_eV_per_atom": -3.003, "energy_above_hull_meV_per_atom": 118, "cohesive_energy_eV_per_atom": 4.53, "band_gap_eV": 3.03, "gap_is_direct": true, "least_direct_gap_eV": 3.03, "density_g_per_cm3": 4.63, "volume_Å3_per_atom": 15.0, "magnetic_order": "none", "dimensions_of_bonding": 3, "is_polar": false, "nearest_neighbours_Å": {"Zn–F": 2.04, "Y–F": 2.19, "Ag–F": 2.47}, "neighbours": {"Ag": "6 F at 2.47 Å [AgF₆ octahedron, angles 86 to 94°]", "Y": "6 F at 2.19 Å [YF₆ octahedron, angles 75 to 97°]", "Zn": "6 F at 2.04 Å [ZnF₆ octahedron, angles 81 to 94°]", "F": "1 Zn at 2.04 Å, 1 Y at 2.19 Å and 1 Ag at 2.47 Å"}, "shortest_distances_of_other_pairs_Å": {"Y–Zn": 3.29}, "lowest_mixture_of_other_formulas": [{"formula": "YAgF4", "space_group": "Pnma", "share_of_atoms": 0.667, "formation_energy_eV_per_atom": -3.386, "structure_is_by_analogy": true}, {"formula": "ZnF2", "space_group": "P4_2/mnm", "share_of_atoms": 0.333, "formation_energy_eV_per_atom": -2.591, "structure_is_from": "the Materials Project"}], "energy_above_that_mixture_meV_per_atom": 118}, "structure": {"cell": {"a": 5.696, "c": 9.61}, "sites": [["Ag", "2b", 0, 0, 0], ["Y", "2c", "1/3", "2/3", 0.25], ["Zn", "2d", "2/3", "1/3", 0.25], ["F", "12i", 0.0195, 0.3768, 0.637]], "relaxed_in": "r²SCAN", "before_relaxation": {"source": "a calculated one from the Alexandria database", "space_group": "P-31c", "cell": {"a": 5.775, "c": 9.954}, "sites": [["Ag", "2b", 0, 0, 0], ["Y", "2c", "1/3", "2/3", 0.25], ["Zn", "2d", "2/3", "1/3", 0.25], ["F", "12i", 0.017, 0.3755, 0.6391]]}}, "notes_on_the_results": {"notes": ["Through its 6 F, Ag shares corners with 6 Y and 6 Zn. Through its 6 F, Y shares edges with 3 Zn, and corners with 6 Ag. Through its 6 F, Zn shares edges with 3 Y, and corners with 6 Ag.", "No moments survive from a start with parallel spins.", "The band gap is direct, at Γ."]}, "run_times": {"relaxation_and_ground_state": ["The learned potential PET-MAD, first guess at the structure, which DFT may not use (18 atoms): 19 s on 4 vCPUs (AMD EPYC).", "r²SCAN single point (18 atoms, 48 k-points, spin-polarised): 12 s on 4 vCPUs (AMD EPYC).", "r²SCAN relaxation (18 atoms, 48 k-points, 7 steps): 16 s on 4 vCPUs (AMD EPYC).", "r²SCAN relaxation (18 atoms, 196 k-points, 2 steps): 10 s on 16 vCPUs (AMD EPYC).", "r²SCAN single point with band energies (18 atoms, 48 k-points, bands at 51 k-points): 6 s on 16 vCPUs (AMD EPYC).", "r²SCAN single point with band energies (18 atoms, 48 k-points, bands at 21 k-points): 11 s on 4 vCPUs (AMD EPYC).", "Together these used 8.1 vCPU-minutes."]}}